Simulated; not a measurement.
{"formula": "InGaBr4", "space_group": "P2/c", "property": "refractive index and optical absorption", "method": {"name": "r²SCAN+rVV10 by independent particles, moved to HSE06's gap, without excitons, local fields, phonons or spin–orbit coupling", "program": "dft", "known_error": "In our tests on 54 crystals with direct gaps over 1.2 eV, it missed the refractive index measured below the gap by 3% on average, while Abbe numbers were about a quarter too high, and absorption near the edge was often only half the measured."}, "notes": ["The onsets share the error of HSE06's gap. In our tests on 31 oxides and halides of Zn, Cd, Ga, In, Ge, Sn or Sb, HSE06's gap was nearly always narrower than the measured one, by 0.55 eV on average.", "Coordinates of k are in the reciprocal axes of the conventional cell.", "The remaining notes are on the crystal's structure and ground state.", "The gap of a halide in r²SCAN+rVV10 is typically 25 to 35% too narrow, by our tests."], "values": {"refractive_index_at_long_wavelengths": 1.99, "electronic_permittivity": 3.94, "refractive_index_at_589_nm": 2.06, "refractive_index_at_589_nm_by_polarisation": {"nearly perpendicular to the ab plane": 2.03, "along b": 2.07, "at 5° from a": 2.07}, "birefringence_at_long_wavelengths": 0.034, "birefringence_at_589_nm": 0.039, "abbe_number": 19, "onset_of_direct_absorption_at_1_per_μm_eV": 3.91, "onset_above_band_gap_eV": 0.37, "onset_of_direct_absorption_at_10_per_μm_eV": 4.37, "direct_absorption_at_589_nm_per_μm": 0, "efficiency_of_an_ideal_solar_cell_0.5_μm_thick_by_direct_absorption_percent": 0.2}, "structure": {"cell": {"a": 8.679, "b": 7.332, "c": 13.027, "beta": 106.3}, "sites": [["In", "2e", 0, 0.0888, 0.25], ["In", "2f", 0.5, 0.6211, 0.25], ["Ga", "4g", 0.2843, 0.2127, 0.047], ["Br", "4g", 0.1531, 0.4267, 0.1264], ["Br", "4g", 0.1993, 0.2622, 0.8612], ["Br", "4g", 0.21, 0.0798, 0.5858], ["Br", "4g", 0.4394, 0.2598, 0.3921]], "relaxed_in": "r²SCAN+rVV10", "starting_structure": "a calculated one from the Materials Project"}, "ground_state": {"method": "r²SCAN+rVV10", "program": "dft", "energy_above_hull_meV_per_atom": 0, "magnetic_order": "none"}, "notes_on_the_results": {"notes": ["Every transition is moved up by 0.60 eV, which makes the least direct gap 3.63 eV, as in HSE06. The band gap in HSE06 is 3.54 eV, and without phonons nothing is absorbed between the two.", "The transition across r²SCAN+rVV10's least direct gap, at a point near k = (0.17, 0, 0), is forbidden or nearly so: its Kane energy 2|p|²/m is under 0.01 eV. The first transition at that point whose mean Kane energy is 1 eV or more lies 1.37 eV higher.", "Some polarisation reaches 1 per μm at 3.84 eV, and at 4.09 eV all of them do, a spread of 0.26 eV. The first polarisation lies at 7° from a and the last at 7° from c, 87° apart.", "Up to 11 eV, the mean ε₂, smoothed, has peaks of 6.1 at 5.6 eV and 4.9 at 7.1 eV."]}, "run_times": {"this_property": ["HSE06 single point with band energies (24 atoms, 12 k-points, bands at 8 k-points): 51 s on 32 vCPUs (AMD EPYC).", "r²SCAN+rVV10 single point with independent-particle optics, 2 runs (24 atoms, 24 k-points): 30 s (1 k-point for the optics, 56 empty bands) and 7.7 min (137 empty bands) on 16 vCPUs (AMD EPYC).", "Together these used 2.6 vCPU-hours."]}}